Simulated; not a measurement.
{"formula": "LaYSe2", "space_group": "R-3m", "property": "optical response and colour of a metal", "method": {"name": "r²SCAN+rVV10", "program": "dft", "known_error": "In our tests on 21 metals, its reflectance near 633 nm missed the measured one by 4 percentage points in the median, but by 19 to 28 in copper, TiN and AuAl₂, and in an earlier test by 38 in VN."}, "notes": ["The spectrum is that of independent particles, without local fields or spin–orbit coupling. The free electrons' damping isn't calculated, but taken as 0.1 eV. The transitions between bands are smeared by 0.1 eV, and their lifetimes, which would smooth peaks and dips, are left out.", "A reflectance is a flat surface's at normal incidence, and the colour is that of its mirror reflection in daylight. They and ε are means over polarisations. The film is free-standing and has that mean ε, and the sunlight is AM1.5G. The sphere is far smaller than the wavelength, and a value for a range is a mean over photon energy. The dip is the lowest clear local minimum from 390 to 750 nm, and its place is only rough.", "r²SCAN+rVV10 misplaces the f levels of La, so the transitions from or to them are unreliable.", "The lowest plasmon is taken as the first energy at which ε₁ rises through zero with an ε₂ under 2, or under 5 if that zero is sharp. The strongest peak of energy loss can lie far higher. Over 8 eV ε₁ often grazes zero, so the plasmon can be many eV wide, and another zero could have counted. Its energy hasn't been tested against measurement."], "structure": {"cell": {"a": 4.137, "c": 20.859}, "sites": [["La", "3a", 0, 0, 0], ["Y", "3b", 0, 0, 0.5], ["Se", "6c", 0, 0, 0.2434]], "relaxed_in": "r²SCAN+rVV10", "starting_structure": "a calculated one from the Alexandria database"}, "values": {"unscreened_plasma_energy_of_free_electrons_eV": 5.45, "least_unscreened_plasma_energy_over_polarisations_eV": 5.34, "polarisation_of_plasmon_and_onset": "none, as they are those of the mean ε", "lowest_plasmon_eV": 11.66, "interband_onset_eV": null, "reflectance_percent": {"450 nm": 17, "550 nm": 39, "633 nm": 53, "650 nm": 57}, "permittivity_at_633_nm": {"ε1": -2.8, "ε2": 3.2}, "dip_in_reflectance": {"wavelength_nm": 400, "reflectance_percent": 7}, "interband_ε2": {"0.5 eV": 23, "0.75 eV": 5.8, "1 eV": 2.7, "1.25 eV": 2.2, "1.5 eV": 1.9, "2 eV": 2.9, "3 eV": 1.4, "5 eV": 6.1}, "plasmonic_quality_−ε1/ε2_at_633_nm": 0.9, "colour_CIELAB": {"L*": 69, "a*": 0, "b*": 32, "C*": 32}, "sunlight_absorbed_by_an_opaque_piece_percent": 37, "daylight_through_a_10_nm_film_percent": 70, "width_of_hyperbolic_range_eV": 0.0, "absorption_of_a_small_sphere_in_water_um2_per_um3": {"400 to 700 nm": 45, "700 to 1350 nm": 11}, "mean_interband_ε2_from_800_to_2500_nm": 4.9}, "ground_state": {"method": "r²SCAN+rVV10", "program": "dft", "energy_above_hull_meV_per_atom": 0, "magnetic_order": "none"}, "notes_on_the_results": {"notes": ["The free electrons' plasma energy is 5.45 eV (5.3 across c and 5.6 along c). The mean ε₁ first rises through zero at 2.70 eV, but with an ε₂ of 2.1 that is too damped to count as a plasmon. With such a loss a zero counts only if its width is under a fifth of its energy, and this one's width is 0.95 eV. The lowest zero that is sharp, or has little loss, is the plasmon at 11.66 eV.", "Up to 8 eV, the mean ε₂ of the transitions between bands has local peaks of 3.2 at 2.2 eV and 8.9 at 6.0 eV. It is already over 1 at 0.3 eV, the lowest energy that is looked at, so no onset is given. A clear window, in which it stays under 1 just above the plasmon, is looked for only where the plasmon lies under 5 eV.", "At 633 nm, depending on the polarisation, it reflects 49% across c and 59% along c, a contrast of 9 points by the unrounded values.", "Between 0.5 and 5 eV, a small sphere of it in water absorbs with its most prominent peak at 1.90 eV, where its cross-section for each volume is 71 μm² per μm³ and ε is −3.5 + 2.1i for the polarisation that absorbs most. The sphere's plasmon needs ε₁ near −3.5 and a small ε₂.", "From 2.59 eV to 2.74 eV, ε₁ is negative for one polarisation and positive for another, and that is the widest of several such stretches. But to count as hyperbolic it has to be larger in size than ε₂ in both, and no such range is 0.05 eV wide. Within that stretch it comes nearest at 2.67 eV, where ε is −0.33 + 2.2i across c and 0.32 + 2.0i along c."]}, "run_times": {"this_property": ["r²SCAN+rVV10 single point with independent-particle optics (4 atoms, 784 k-points, 47 empty bands, k·p interpolation between the k-points): 5.3 min on 4 vCPUs (AMD EPYC)."]}}